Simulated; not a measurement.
{"formula": "MnAs2S4", "space_group": "C2/m", "property": "band gap and magnetic moments under pressure", "method": {"name": "r²SCAN+rVV10, from cells of slightly less and more volume with the shape and atoms relaxed, at 0 K", "program": "dft", "known_error": "In our tests of r²SCAN on nine mostly stiff crystals without moments, the gap's dE/d ln V was on average 1.0 eV from the measured one and its dE/dP 7 meV per GPa, though a soft crystal's error per GPa can be many times that, and those tests say nothing of a magnet's slopes."}, "notes": ["Its molecules, chains or layers are only weakly bound to one another, so the modulus, and any slope per GPa, is rough.", "The remaining notes are on the crystal's structure and ground state.", "Without a U, the gap in r²SCAN+rVV10 of a compound with moments on an open d shell can be several times too narrow.", "r²SCAN+rVV10 can choose the wrong magnetic order, or give one to a crystal that really has none."], "caution": "Some of these results are doubtful; see the notes after them.", "structure": {"cell": {"a": 12.737, "b": 3.573, "c": 14.489, "beta": 115.61}, "sites": [["Mn", "2a", 0, 0, 0], ["Mn", "2c", 0, 0, 0.5], ["As", "4i", 0.2435, 0, 0.3805], ["As", "4i", 0.3643, 0, 0.1247], ["S", "4i", 0.0043, 0, 0.1768], ["S", "4i", 0.1746, 0, 0.6783], ["S", "4i", 0.3426, 0, 0.9613], ["S", "4i", 0.3866, 0, 0.5433]], "relaxed_in": "r²SCAN+rVV10", "starting_structure": "a guess, made by putting other elements into a known structure and scaling its cell"}, "values": {"gap_slope_with_pressure_meV_per_GPa": null, "gap_slope_with_log_volume_eV": null, "least_direct_gap_slope_with_log_volume_eV": -2.83, "log_moment_slope_with_log_volume": 0.08, "hydrostatic_bulk_modulus_GPa": 23.2}, "ground_state": {"method": "r²SCAN+rVV10", "program": "dft", "energy_above_hull_meV_per_atom": 30, "band_gap_eV": 0.89, "magnetic_order": "antiferromagnetic"}, "notes_on_the_results": {"notes": ["With 2% less and more volume (steps of 0.02 in ln V), and the shape and atoms relaxed, in the same magnetic order, the pressure changes by +0.51 and −0.42 GPa, which is a bulk modulus of 23.2 GPa. Each 1% of volume changes a by 0.32%, b by 0.01% and c by 0.60%, and the angles too.", "The r²SCAN+rVV10 gap changes by +3 meV when squeezed and by −43 meV when stretched. Those make no single slope. The squeezed side alone gives a dE/d ln V of −0.14 eV and the stretched side −2.17, and neither counts as a result.", "The least direct gap changes by +59 meV when squeezed and by −55 meV when stretched, so its dE/d ln V is −2.83 eV and its dE/dP is 121.9 meV per GPa.", "The integral of the spin density's size, which is 0.69 μB per atom, changes by −0.16% when squeezed and by +0.16% when stretched, so d ln m/d ln V is 0.08."]}, "run_times": {"this_property": ["r²SCAN+rVV10 relaxation in a fixed cell, 7 runs (28 atoms, 72 k-points, spin-polarised): from 40 s (3 steps) to 69 s (5 steps) on 16 vCPUs (AMD EPYC), summing to 6.6 min.", "r²SCAN+rVV10 single point with band energies, 3 runs (28 atoms, 72 k-points, bands at 33 k-points, spin-polarised): 32 to 42 s each on 16 vCPUs (AMD EPYC), summing to 1.9 min.", "Together these used 2.3 vCPU-hours."]}}